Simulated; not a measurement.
{"material": "amorphous SiO₂/largely crystalline HfO₂ with an oxide layer of 75% Sc and 25% Al", "family": "dipole layers between amorphous silica and largely crystalline hafnia", "design": {"dopant": "Sc", "codopant": "Al", "share": 25}, "added_cations_1e14_per_cm2": {"Al": 1.81, "Sc": 5.44}, "method": "Learned potentials made this structure. NEP89 quenched the two films, and PET-MAD relaxed them, and then, with every mass set to 25 u, melted the middle of the stack at 5000 K, held it at 3200 K for 4.5 ps, cooled it to 1400 K in 9 ps and then to 100 K, and relaxed it. r²SCAN at 500 eV (PAW, Γ point, dipole correction) then relaxed it for up to 12 steps, towards 0.12 eV/Å. Atoms tagged 0 stayed where the potentials put them, and those tagged 2 moved as one body. The undoped stacks' and crystalline oxides' values were calculated beforehand in the DFT code, with the same PAW files. A threshold shift is the vacuum step of a blank, which is the same stack with a layer of HfO₂, less this stack's.", "check_against_measurements": "This method missed its check: for six elements, differences between mean shifts were 0.32 V off, where 0.25 was allowed and predicting no change gives 0.44. That supports a large change's direction, and not its size. The other quantities are unchecked. Measured with Al alone, in other stacks: +40 mV for each 10¹⁴/cm² (Suarez-Segovia et al., IEEE Electron Device Letters), and +0.12 V for 0.56 nm of its oxide (Zheng et al., IEEE Transactions on Electron Devices, 2022). Measured with Sc alone, in other stacks: −0.05 V for a whole film of its oxide, with fixed charge taken out (Adachi et al., ECS Transactions 11(4), 157, 2007).", "limits": "There is no silicon channel, gate metal or fixed charge, and the layer was put at the interface by hand. The potentials have no explicit long-range electrostatics. PET-MAD's energies favour large dipoles more than r²SCAN's do, so it probably exaggerates differences between layers. The slab's free faces can set its gap. The melt's height is fixed by an assumed volume for each oxide, which the added thickness mostly repeats.", "note": "This is one small glass. Its step scatters from glass to glass by 0.6 to 1.2 V, depending on the layer, so only the mean of many is a prediction. A state's shares are as the DFT code divides it among the atoms, and another division would give other shares.", "zero_of_the_shifts": "The blank only adds HfO₂ to HfO₂, which should shift nothing, yet its vacuum step lies 0.26 ± 0.05 V from that of the stack with no layer, for an unknown cause. So the zero of these shifts is unsure by about that much, and those from the blank were mostly more negative than the measured ones. This layer's mean shift is negative from the blank and positive from the stack with no layer, so the calculation doesn't show which way it moves a threshold.", "threshold_shift_of_all_cells_V": {"mean": -0.063, "standard_error": 0.067, "cells": 127, "mean_from_the_stack_with_no_layer": 0.198}, "r2SCAN": {"vacuum_step_hafnia_less_silica_eV": -1.688, "slab_gap_eV": 4.421, "highest_filled_state_shares": {"O": 0.94, "Si": 0.01, "Hf": 0.02, "Sc": 0.01, "Al": 0.02}, "lowest_empty_state_shares": {"O": 0.4, "Si": 0.0, "Hf": 0.58, "Sc": 0.02, "Al": 0.0}, "threshold_shift_V": 0.26, "largest_force_left_eV_per_angstrom": 0.117, "dopants": {"Al": {"effective_coordination_number": 3.81, "oxygen_bond_angstrom": 1.759, "share_of_its_oxygens_on_Si": 0.57, "share_of_its_oxygens_on_Hf": 0.29}, "Sc": {"effective_coordination_number": 4.53, "oxygen_bond_angstrom": 2.055, "share_of_its_oxygens_on_Si": 0.45, "share_of_its_oxygens_on_Hf": 0.59}}, "Si_O_Si_bridges": 40, "oxygens_on_one_Si": 16, "O_O_bonds": 0}, "structure_from_the_learned_potentials": {"cell_angstrom": [10.5, 10.5, 29.0], "elements": "O Si Si Si O O O Si O O O Si Si O Si O Si Si Si O Si O O Si O O O Si Si O O O O O Si O O Si O O Si O O O O Si O O Si O O O O Si O Si O O O Si Si O O Si O O O O O O O O O O O O O O O Hf O O O Hf O O O Hf O O Hf O Hf O O O O Hf O O O Hf O O Hf O O Hf Hf Hf O O O Hf O Hf O O O O O Hf Hf Hf Hf O O O Hf Hf O O Hf O O O Hf Hf Hf O Hf O O O O Sc Al Sc O O Al O O O Sc O O Sc Sc O O O O Sc", "tags": "00111100000110111001000110100110001110100111110011010100111110001101111012212111111212121221211121122221122121122121221212122111122212221121222111111111111111111111", "positions_angstrom": [[3.377, 3.662, 6.055], [4.443, 4.417, 7.039], [6.816, 6.137, 9.234], [5.295, 3.959, 17.213], [9.581, 4.476, 14.704], [1.777, 5.715, 11.293], [4.053, 10.207, 8.504], [3.452, 9.07, 7.501], [10.32, 10.194, 5.868], [0.429, 7.787, 7.152], [9.6, 4.135, 7.366], [1.946, 7.375, 14.054], [5.071, 0.411, 9.611], [0.727, 4.237, 5.411], [4.599, 3.504, 12.724], [6.575, 10.277, 9.519], [0.927, 7.096, 11.411], [1.226, 7.245, 8.5], [0.24, 4.218, 8.485], [3.563, 4.682, 13.124], [5.361, 7.169, 6.983], [0.87, 9.965, 8.323], [9.397, 2.346, 5.378], [7.348, 7.542, 16.042], [0.73, 1.319, 10.237], [4.699, 8.564, 6.597], [8.011, 10.398, 11.824], [9.644, 3.925, 5.78], [10.428, 0.563, 8.998], [1.705, 7.982, 12.529], [9.136, 10.289, 9.511], [4.219, 6.012, 6.916], [7.773, 5.666, 8.011], [6.551, 6.678, 5.991], [0.83, 1.873, 11.793], [6.116, 3.846, 13.015], [10.107, 3.71, 9.865], [0.819, 9.331, 6.823], [7.96, 2.049, 10.241], [2.749, 7.837, 8.338], [1.814, 3.294, 6.258], [7.663, 6.735, 10.495], [1.39, 0.803, 12.805], [6.526, 4.712, 18.008], [7.862, 6.247, 13.268], [2.043, 4.789, 12.609], [6.019, 4.172, 6.646], [0.948, 5.666, 8.596], [7.858, 0.35, 10.309], [4.647, 0.319, 11.163], [9.992, 1.498, 7.745], [9.919, 6.71, 12.017], [1.41, 1.772, 5.847], [5.087, 3.48, 9.713], [2.364, 9.515, 6.372], [7.235, 5.285, 6.501], [3.292, 7.699, 14.807], [1.497, 3.333, 12.142], [0.734, 7.776, 9.974], [8.981, 3.128, 10.869], [8.409, 6.066, 11.764], [4.112, 3.984, 8.564], [5.928, 7.349, 8.511], [10.37, 1.303, 6.164], [6.155, 4.739, 9.787], [9.702, 2.248, 12.094], [1.483, 3.366, 7.856], [7.829, 5.939, 15.878], [5.392, 1.969, 9.217], [8.411, 4.45, 11.562], [4.366, 3.325, 11.128], [8.346, 4.826, 5.385], [0.62, 7.824, 14.89], [3.296, 5.358, 21.805], [10.294, 0.107, 21.802], [5.726, 3.724, 15.66], [6.794, 7.885, 21.614], [4.95, 4.041, 20.027], [10.329, 1.464, 17.856], [3.161, 7.87, 19.431], [5.084, 7.248, 19.869], [1.446, 1.497, 19.936], [3.555, 9.558, 18.411], [10.296, 3.884, 23.19], [1.432, 9.184, 19.565], [8.544, 2.59, 23.562], [1.344, 2.634, 15.272], [1.545, 1.22, 22.084], [3.155, 1.572, 18.028], [5.044, 7.842, 23.57], [3.296, 3.882, 23.187], [7.736, 0.852, 16.742], [5.047, 1.22, 22.084], [1.506, 3.98, 19.295], [1.487, 6.646, 19.953], [8.638, 8.274, 15.376], [3.294, 2.631, 21.601], [8.588, 0.152, 18.393], [5.087, 1.466, 19.976], [1.549, 5.03, 23.621], [3.295, 0.104, 21.799], [8.545, 6.476, 22.102], [1.544, 2.59, 23.555], [8.498, 1.527, 19.848], [9.998, 2.738, 15.734], [8.545, 10.287, 23.618], [10.296, 5.36, 21.809], [6.913, 8.088, 19.553], [10.294, 9.14, 23.197], [1.612, 0.204, 18.196], [1.439, 5.757, 13.838], [5.045, 2.589, 23.556], [10.288, 2.635, 21.603], [8.506, 5.485, 18.086], [5.046, 5.029, 23.62], [10.305, 7.991, 19.435], [10.286, 7.887, 21.616], [8.542, 7.844, 23.576], [8.693, 9.191, 19.835], [6.794, 2.633, 21.602], [9.843, 3.962, 17.46], [8.544, 1.223, 22.087], [6.346, 1.629, 15.592], [5.047, 6.472, 22.098], [6.796, 3.882, 23.19], [8.496, 4.046, 19.585], [6.568, 9.89, 18.708], [9.814, 0.69, 14.818], [4.91, 0.43, 18.179], [3.295, 9.138, 23.194], [6.797, 5.358, 21.806], [1.546, 10.285, 23.615], [10.258, 2.857, 19.374], [5.044, 10.285, 23.616], [1.542, 7.844, 23.568], [8.547, 5.031, 23.622], [6.597, 3.139, 19.632], [3.287, 2.994, 19.479], [6.795, 9.138, 23.196], [7.457, 7.467, 17.691], [1.545, 6.473, 22.098], [6.796, 0.105, 21.802], [3.293, 7.883, 21.613], [8.477, 6.65, 19.889], [4.117, 2.11, 13.462], [8.43, 0.947, 13.397], [4.843, 0.552, 12.87], [7.366, 4.468, 14.378], [3.781, 4.201, 17.665], [5.937, 8.051, 15.52], [4.492, 8.988, 15.143], [3.864, 10.07, 13.91], [5.019, 0.098, 16.17], [10.27, 6.568, 17.919], [10.349, 9.497, 15.721], [6.4, 0.7, 13.794], [8.01, 2.545, 14.731], [9.597, 6.443, 14.473], [1.586, 5.576, 18.046], [2.897, 6.894, 17.784], [5.78, 2.388, 17.721], [10.142, 9.419, 17.752], [1.691, 10.367, 16.158], [2.323, 1.055, 14.525]]}, "structure_after_r2SCAN": {"cell_angstrom": [10.5, 10.5, 29.0], "elements": "O Si Si Si O O O Si O O O Si Si O Si O Si Si Si O Si O O Si O O O Si Si O O O O O Si O O Si O O Si O O O O Si O O Si O O O O Si O Si O O O Si Si O O Si O O O O O O O O O O O O O O O Hf O O O Hf O O O Hf O O Hf O Hf O O O O Hf O O O Hf O O Hf O O Hf Hf Hf O O O Hf O Hf O O O O O Hf Hf Hf Hf O O O Hf Hf O O Hf O O O Hf Hf Hf O Hf O O O O Sc Al Sc O O Al O O O Sc O O Sc Sc O O O O Sc", "tags": "00111100000110111001000110100110001110100111110011010100111110001101111012212111111212121221211121122221122121122121221212122111122212221121222111111111111111111111", "positions_angstrom": [[3.377, 3.662, 6.055], [4.443, 4.417, 7.039], [6.778, 6.119, 9.219], [4.696, 3.828, 17.043], [9.164, 4.385, 14.731], [1.644, 5.642, 11.344], [4.053, 10.207, 8.504], [3.452, 9.07, 7.501], [10.32, 10.194, 5.868], [0.429, 7.787, 7.152], [9.6, 4.135, 7.366], [1.563, 7.261, 14.115], [5.06, 0.411, 9.576], [0.727, 4.237, 5.411], [4.382, 3.367, 12.679], [6.548, 10.271, 9.433], [0.772, 7.017, 11.416], [1.226, 7.245, 8.5], [0.24, 4.218, 8.485], [3.422, 4.586, 13.151], [5.361, 7.169, 6.983], [0.87, 9.965, 8.323], [9.397, 2.346, 5.378], [6.828, 7.47, 15.935], [0.654, 1.314, 10.275], [4.699, 8.564, 6.597], [7.887, 10.408, 11.746], [9.644, 3.925, 5.78], [10.428, 0.563, 8.998], [1.447, 7.892, 12.598], [9.136, 10.253, 9.48], [4.219, 6.012, 6.916], [7.773, 5.666, 8.011], [6.551, 6.678, 5.991], [0.649, 1.825, 11.849], [5.947, 3.566, 12.904], [10.088, 3.722, 9.866], [0.819, 9.331, 6.823], [7.957, 2.018, 10.106], [2.749, 7.837, 8.338], [1.814, 3.294, 6.258], [7.57, 6.745, 10.486], [1.098, 0.72, 12.875], [5.883, 4.612, 17.877], [7.607, 6.126, 13.198], [1.888, 4.718, 12.663], [6.019, 4.172, 6.646], [0.948, 5.666, 8.596], [7.834, 0.332, 10.216], [4.544, 0.263, 11.083], [9.992, 1.498, 7.745], [9.758, 6.612, 11.976], [1.41, 1.772, 5.847], [5.032, 3.48, 9.739], [2.364, 9.515, 6.372], [7.235, 5.285, 6.501], [2.844, 7.651, 14.942], [1.359, 3.252, 12.22], [0.703, 7.736, 9.984], [8.912, 3.112, 10.793], [8.261, 5.996, 11.729], [4.112, 3.984, 8.564], [5.928, 7.349, 8.511], [10.37, 1.303, 6.164], [6.104, 4.735, 9.804], [9.534, 2.25, 12.078], [1.483, 3.366, 7.856], [7.275, 5.854, 15.797], [5.392, 1.98, 9.264], [8.256, 4.398, 11.466], [4.165, 3.314, 11.076], [8.346, 4.826, 5.385], [0.177, 7.692, 14.862], [2.544, 5.237, 21.67], [9.543, -0.014, 21.667], [5.186, 3.627, 15.509], [6.043, 7.764, 21.48], [4.29, 3.959, 19.917], [9.622, 1.419, 17.68], [2.436, 7.705, 19.274], [4.351, 7.102, 19.734], [0.652, 1.327, 19.808], [2.876, 9.429, 18.319], [9.544, 3.763, 23.056], [0.752, 9.039, 19.488], [7.792, 2.469, 23.427], [0.918, 2.473, 15.281], [0.794, 1.1, 21.95], [2.464, 1.454, 17.943], [4.293, 7.722, 23.435], [2.544, 3.761, 23.052], [7.013, 0.527, 16.594], [4.295, 1.098, 21.95], [0.851, 3.847, 19.255], [0.715, 6.516, 19.834], [8.174, 8.139, 15.331], [2.542, 2.51, 21.466], [7.878, 0.027, 18.274], [4.357, 1.385, 19.829], [0.797, 4.909, 23.486], [2.544, -0.017, 21.664], [7.794, 6.355, 21.967], [0.793, 2.469, 23.42], [7.763, 1.424, 19.698], [9.577, 2.61, 15.737], [7.794, 10.166, 23.484], [9.544, 5.239, 21.674], [6.165, 7.963, 19.42], [9.543, 9.018, 23.062], [0.947, 0.062, 18.14], [1.232, 5.623, 13.893], [4.294, 2.468, 23.422], [9.536, 2.514, 21.468], [7.838, 5.391, 17.988], [4.294, 4.908, 23.485], [9.591, 7.912, 19.323], [9.535, 7.766, 21.481], [7.791, 7.723, 23.442], [7.958, 9.072, 19.703], [6.042, 2.512, 21.467], [9.37, 3.968, 17.434], [7.793, 1.102, 21.952], [5.796, 1.525, 15.441], [4.296, 6.35, 21.963], [6.045, 3.761, 23.055], [7.828, 3.93, 19.452], [5.823, 9.771, 18.632], [9.33, 0.622, 14.76], [4.209, 0.33, 18.041], [2.544, 9.017, 23.059], [6.046, 5.237, 21.672], [0.795, 10.164, 23.48], [9.588, 2.748, 19.267], [4.293, 10.164, 23.481], [0.791, 7.722, 23.434], [7.796, 4.91, 23.488], [5.93, 3.04, 19.502], [2.662, 2.924, 19.342], [6.044, 9.016, 23.061], [6.795, 7.386, 17.575], [0.794, 6.352, 21.964], [6.045, -0.016, 21.667], [2.541, 7.762, 21.478], [7.742, 6.532, 19.768], [3.874, 1.984, 13.422], [8.033, 0.988, 13.322], [4.518, 0.405, 12.776], [7.002, 4.361, 14.336], [3.184, 4.008, 17.51], [5.496, 8.065, 15.34], [4.02, 8.94, 15.031], [3.468, 9.904, 13.696], [4.275, 0.088, 15.999], [9.533, 6.555, 17.77], [9.832, 9.404, 15.624], [6.057, 0.52, 13.721], [7.554, 2.458, 14.842], [9.16, 6.349, 14.55], [0.74, 5.426, 17.981], [2.109, 6.699, 17.669], [5.196, 2.263, 17.58], [9.519, 9.378, 17.675], [1.133, 10.231, 16.1], [1.995, 0.916, 14.606]]}, "run_times": ["melt and quench of 2 cells with the learned potential PET-MAD, 64 runs (164 atoms): 2,057 to 5,938 s each on 4 vCPUs (AMD EPYC, Intel Xeon).", "r²SCAN relaxation, 128 runs (164 atoms): 103 to 852 s each on 16 vCPUs (AMD EPYC, Intel Xeon).", "HSE06 single point, 4 runs (164 atoms): 403 to 654 s each on 16 vCPUs (AMD EPYC)."]}